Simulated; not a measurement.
{"formula": "LaCuF6", "space_group": "R-3m", "property": "altermagnetism and spin splitting", "method": {"name": "r²SCAN", "program": "dft", "known_error": "Its classing of a given order agreed with a second analysis for all 137 antiferromagnets in our tests, so it is as sure as the calculated order and structure."}, "notes": ["In the calculated order, spins are opposed in half of the Cu–Cu pairs at 4.63 Å and in all at 6.05 Å. The real crystal's pattern can be another.", "The remaining notes are on the crystal's structure and ground state.", "r²SCAN can choose the wrong magnetic order, or give one to a crystal that really has none."], "caution": "The crystal's structure or ground state is in some doubt; see the notes after the results.", "structure": {"cell": {"a": 7.012, "c": 6.741}, "sites": [["La", "3a", 0, 0, 0], ["Cu", "3b", 0, 0, 0.5], ["F", "18h", 0.1198, 0.8802, 0.6751]], "relaxed_in": "r²SCAN", "starting_structure": "a calculated one from the Alexandria database"}, "values": {"is_altermagnet": false, "largest_spin_moment_within_a_sphere_μB": 1.21}, "ground_state": {"method": "r²SCAN", "program": "dft", "energy_above_hull_meV_per_atom": 33, "magnetic_order": "antiferromagnetic"}, "notes_on_the_results": {"notes": ["It isn't an altermagnet, since a translation takes one spin's atoms to the other's, which makes the two spins' bands the same at every k-point. None of the orders that were searched is one.", "The remaining notes are on the crystal's structure and ground state.", "The crystal's relaxation began in space group C2/m with 8 atoms in the primitive cell, and ended within 0.03 Å of the higher symmetry of space group R-3m.", "Without a U, the gap in r²SCAN of a compound with moments on an open d shell can be several times too narrow."]}}